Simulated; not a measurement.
{"formula": "Bi2ZnMnO6", "space_group": "P4mm", "property": "effective masses", "method": {"name": "r²SCAN+U without spin–orbit coupling or phonons, as the bare bands' conductivity masses, averaged over each edge's carriers at 300 K", "program": "The DFT code and BoltzTraP2 26.3.1", "known_error": "We have no test on magnets, whose masses depend strongly on the functional and the U."}, "notes": ["A carrier's mass is the harmonic mean over directions.", "The distance to the next band is the least at one k-point, among the states within 0.1 eV of the edge.", "Spin–orbit coupling on its heavy atoms can change the masses markedly.", "The moments are held in their order, which a real crystal may have lost at 300 K. Another order, even of nearly the same energy, can halve or double a heavy mass.", "These masses can depend strongly on the U, and with the same U two codes differed by a quarter in one of our tests. Real carriers in such a crystal may hop as small polarons, which are left out.", "The remaining notes are on the crystal's structure and ground state.", "In our tests on oxides, the gap in r²SCAN with a U missed measured ones by 0.5 eV on average, and was about as often too wide as too narrow.", "r²SCAN+U can choose the wrong magnetic order, or give one to a crystal that really has none."], "caution": "Some of these results are doubtful; see the notes after them.", "structure": {"cell": {"a": 5.282, "c": 4.593}, "sites": [["Bi", "2c", 0.5, 0, 0], ["Zn", "1a", 0, 0, 0.4549], ["Mn", "1b", 0.5, 0.5, 0.4043], ["O", "1a", 0, 0, 0.8652], ["O", "1b", 0.5, 0.5, 0.7887], ["O", "4d", 0.259, 0.259, 0.2981]], "relaxed_in": "r²SCAN+U (U = 1.7 eV on Mn)", "starting_structure": "a calculated one from the Alexandria database"}, "values": {"electron_mass_mₑ": 1.3, "electron_masses_by_direction_mₑ": {"in the ab plane": 3.8, "along c": 0.54}, "electron_density_of_states_mass_mₑ": 1.6, "effective_density_of_conduction_states_at_300_K_per_cm3": 5.3e+19, "distance_to_the_next_conduction_band_of_its_spin_eV": 1.3, "hole_mass_mₑ": 1.1, "hole_masses_by_direction_mₑ": {"in the ab plane": 0.76, "along c": 41}, "hole_density_of_states_mass_mₑ": 3.9, "effective_density_of_valence_states_at_300_K_per_cm3": 1.9e+20, "distance_to_the_next_valence_band_of_its_spin_eV": 0.0}, "ground_state": {"method": "r²SCAN+U", "program": "dft", "energy_above_hull_meV_per_atom": 98, "magnetic_order": "antiferromagnetic"}, "notes_on_the_results": {"notes": ["Two bands of one spin meet at the valence top, to within 5 meV.", "The gap of these bands, 1.02 eV, is well under HSE06's, 1.85, but HSE06 can overstate the gaps of such compounds, so either may be the nearer.", "The magnetic cell is twice as large as the crystal's primitive cell. That folds the bands, so the next band can be the same one, brought from another wavevector."]}, "run_times": {"this_property": ["r²SCAN+U single point with band energies, 7 runs (20 atoms, 144 k-points, spin-polarised): from 11 s (bands at 1 k-point) to 3.7 min (bands at 320 k-points) on 16 vCPUs, summing to 11 min.", "BoltzTraP2, band interpolation and Boltzmann transport (20 atoms, 10 bands, 584 irreducible k-points): 13 s on 4 vCPUs (Intel Xeon).", "Together these used 2.8 vCPU-hours."]}}